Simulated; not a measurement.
{"formula": "YNi3Cu2", "space_group": "P6/mmm", "property": "Bader charges", "method": {"name": "r²SCAN, with Bader's analysis of the density", "program": "our DFT code", "known_error": "In our tests on over 100 crystals, our DFT code's and VASP's mean charges of an element differed by 0.01 e in the median, and by about 0.3 e at most, in perchlorates, where our DFT code's match a calculation with all the electrons."}, "notes": ["A Bader charge is not an oxidation state: in a salt it's usually smaller, and in an alloy it also counts how the atoms share the space.", "Our own script averages the atoms' charges, and gives any maximum of the density on a bond between two like atoms of a non-metal or metalloid to those atoms.", "Electrons between the atoms, as in an electride, count as an atom's unless the density has a maximum there."], "structure": {"cell": {"a": 4.91, "c": 3.92}, "sites": [["Y", "1a", 0, 0, 0], ["Ni", "3g", 0.5, 0, 0.5], ["Cu", "2c", "1/3", "2/3", 0]], "relaxed_in": "r²SCAN", "starting_structure": "a calculated one from the Alexandria database"}, "values": {"mean_charges_e": {"Y": 1.76, "Ni": -0.38, "Cu": -0.31}, "mean_basin_volumes_Å3": {"Y": 14.4, "Ni": 13.9, "Cu": 12.8}}, "ground_state": {"method": "r²SCAN", "program": "our DFT code", "energy_above_hull_meV_per_atom": 6, "magnetic_order": "none"}, "run_times": {"this_property": ["Our DFT code, r²SCAN single point with Bader charges (6 atoms, 1,300 k-points): 21 s on 4 vCPUs (AMD EPYC)."]}}